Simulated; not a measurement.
{"formula": "Ag2CuPO4", "space_group": "P1", "property": "dielectric response", "method": {"name": "r²SCAN perturbation theory, at 0 K", "program": "dft", "known_error": "In our tests against measurements, in r²SCAN, electronic permittivities under 5, in transition metals' compounds, were typically 10% off (4 crystals), and static ones under 20 were 4% off (85, mostly measured at room temperature)."}, "notes": ["In our tests on crystals that have gaps under 1.5 eV and no Pb or Bi, the electronic permittivity was up to 40% off.", "Our six compounds of Cu had electronic permittivities 15 to 38% too high.", "The indices and the reflectance, at normal incidence, hold well below the gap and above the vibrations, and the polarisability is by Clausius and Mossotti's relation. A single permittivity is a mean over directions, and the single index and the reflectance follow from the mean electronic permittivity. The principal indices are listed lowest first, and the birefringence is their spread.", "Tensors have x along a and y in the plane of a and b, and a Born tensor is that of the atom at its site's listed position, with a row for each direction of the field. An element's sites are numbered in the structure's order.", "The listed frequencies are harmonic, at Γ and transverse, with each degenerate set given once. Stability away from Γ wasn't calculated.", "The static permittivity is for a cell that keeps its shape, so it leaves out any part from a piezoelectric strain.", "The remaining notes are on the crystal's structure and ground state.", "r²SCAN binds monovalent Cu in oxides too weakly against divalent Cu and the metal, by about 0.1 eV for each Cu atom in our test against measurement. So it makes Cu₂O unstable against CuO and Cu, though the real one is stable.", "r²SCAN puts Cu's and Ag's filled d levels too high, so such a compound's gap is typically 0.8 to 1.5 eV too narrow, and can close."], "caution": "Some of these results are doubtful; see the notes after them.", "values": {"static_permittivity": 10.5, "electronic_permittivity": 4.82, "ionic_permittivity": 5.72, "refractive_index": 2.2, "principal_refractive_indices": [2.124, 2.186, 2.274], "birefringence": 0.15, "reflectance_below_the_gap": 0.14, "electronic_polarisability_Å3_per_formula_unit": 13.6, "static_permittivity_tensor": [[9.91, 0.14, 0.98], [0.14, 10.5, -0.5], [0.98, -0.5, 11.2]], "electronic_permittivity_tensor": [[4.92, -0.22, 0.22], [-0.22, 4.84, 0], [0.22, 0, 4.7]], "born_charges_e": [{"site": "Ag1", "mean": 1.3, "tensor": [[1.34, 0.06, -0.03], [-0.02, 1.31, -0.14], [-0.11, -0.08, 1.25]]}, {"site": "Ag2", "mean": 1.4, "tensor": [[1.5, 0.05, -0.05], [-0.06, 1.55, -0.09], [-0.03, -0.05, 1.14]]}, {"site": "Cu", "mean": 1.11, "tensor": [[1.04, 0.1, -0.4], [0.18, 1.05, -0.2], [-0.37, -0.25, 1.24]]}, {"site": "P", "mean": 3.58, "tensor": [[3.78, -0.01, -0.08], [0.32, 3.36, 0.28], [-0.38, -0.3, 3.59]]}, {"site": "O1", "mean": -1.75, "tensor": [[-2.23, -0.7, 0.73], [-0.58, -1.34, 0.35], [0.89, 0.61, -1.68]]}, {"site": "O2", "mean": -1.84, "tensor": [[-1.53, 0.46, 0.27], [0.15, -2.21, -0.3], [0.34, -0.37, -1.77]]}, {"site": "O3", "mean": -1.91, "tensor": [[-2.0, -0.04, -0.49], [-0.25, -1.86, -0.45], [-0.34, -0.19, -1.85]]}, {"site": "O4", "mean": -1.89, "tensor": [[-1.9, 0.08, 0.05], [0.26, -1.85, 0.56], [0, 0.64, -1.91]]}], "infrared_active_frequencies_cm-1": [58, 74, 80, 85, 110, 121, 145, 163, 176, 218, 248, 346, 402, 474, 511, 538, 577, 902, 949, 993, 1035], "permittivity_that_each_adds": [0.12, 0.79, 0.28, 0.73, 0.45, 0.56, 0.59, 0.42, 0.27, 0.24, 0.19, 0.21, 0.01, 0.02, 0.09, 0.09, 0.15, 0.1, 0.09, 0.14, 0.16], "other_optical_frequencies_cm-1": [], "highest_polar_longitudinal_frequency_cm-1": 1096}, "structure": {"cell": {"a": 4.943, "b": 4.941, "c": 5.217, "alpha": 63.92, "beta": 63.77, "gamma": 84.57}, "sites": [["Ag", "1a", 0, 0, 0], ["Ag", "1a", 0.2493, 0.817, 0.4754], ["Cu", "1a", 0.3914, 0.6081, 0.032], ["P", "1a", 0.6972, 0.2441, 0.5153], ["O", "1a", 0.0062, 0.4254, 0.3734], ["O", "1a", 0.4409, 0.3694, 0.7192], ["O", "1a", 0.6313, 0.2416, 0.2531], ["O", "1a", 0.7284, 0.9109, 0.7309]], "relaxed_in": "r²SCAN", "starting_structure": "a calculated one from the Alexandria database"}, "ground_state": {"method": "r²SCAN", "program": "dft", "energy_above_hull_meV_per_atom": 67, "magnetic_order": "none"}, "notes_on_the_results": {"notes": ["The k-mesh may be coarse for the vibrations. It wasn't refined further, since a small error in their forces would change the static permittivity by under 4%.", "The least direct gap is only 1.24 eV in r²SCAN, whose gaps are usually too narrow, so the electronic permittivity and the figures that follow from it may be too large. In our tests r²SCAN's ε∞ was 7% above measurement in GaAs, but 29% in Cu₂O, whose band edge has d states.", "Of the 5.72 that the ions add to the mean permittivity, 0.79 comes from the vibration at 74 cm⁻¹ (kinetic energy 55% Ag, 25% O and 15% Cu), 0.73 from that at 85 cm⁻¹ (73% Ag and 20% O) and 0.59 from that at 145 cm⁻¹ (49% Cu, 34% O and 10% P). The lowest vibration that adds 0.1 or more is at 58 cm⁻¹ (93% Ag), and adds 0.12. The polar vibrations' mean frequency, weighted by what each adds and taken over inverse squares, is 111 cm⁻¹.", "The lowest optical vibration's kinetic energy is 93% Ag, and the highest one's 69% O and 31% P."]}, "run_times": {"this_property": ["r²SCAN DFPT Γ-point phonons, permittivity and Born charges with their ground state (8 atoms, 240 k-points, further k-points of its own for the field's response): 2.2 min on 16 vCPUs (AMD EPYC)."]}}